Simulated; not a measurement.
{"formula": "Ta5Ru6Ge", "space_group": "Immm", "property": "optical response and colour of a metal", "method": {"name": "r²SCAN", "program": "dft", "known_error": "In our tests on 21 metals, its reflectance near 633 nm missed the measured one by 4 percentage points in the median, but by 19 to 28 in copper, TiN and AuAl₂, and in an earlier test by 38 in VN."}, "notes": ["The spectrum is that of independent particles, without local fields or spin–orbit coupling. The free electrons' damping isn't calculated, but taken as 0.1 eV. The transitions between bands are smeared by 0.1 eV, and their lifetimes, which would smooth peaks and dips, are left out.", "A reflectance is a flat surface's at normal incidence, and the colour is that of its mirror reflection in daylight. They and ε are means over polarisations. The film is free-standing and has that mean ε, and the sunlight is AM1.5G. The sphere is far smaller than the wavelength, and a value for a range is a mean over photon energy.", "The lowest plasmon is taken as the first energy at which ε₁ rises through zero with an ε₂ under 2, or under 5 if that zero is sharp. The strongest peak of energy loss can lie far higher. Over 8 eV ε₁ often grazes zero, so the plasmon can be many eV wide, and another zero could have counted. Its energy hasn't been tested against measurement."], "values": {"unscreened_plasma_energy_of_free_electrons_eV": 3.3, "least_unscreened_plasma_energy_over_polarisations_eV": 2.78, "polarisation_of_plasmon_and_onset": "along b", "lowest_plasmon_eV": 23.79, "interband_onset_eV": null, "reflectance_percent": {"450 nm": 54, "550 nm": 54, "633 nm": 55, "650 nm": 55}, "permittivity_at_633_nm": {"ε1": 14, "ε2": 30}, "interband_ε2": {"0.5 eV": 41, "0.75 eV": 26, "1 eV": 28, "1.25 eV": 33, "1.5 eV": 30, "2 eV": 29, "3 eV": 27, "5 eV": 17}, "colour_CIELAB": {"L*": 79, "a*": 0, "b*": 1, "C*": 1}, "sunlight_absorbed_by_an_opaque_piece_percent": 44, "daylight_through_a_10_nm_film_percent": 15, "width_of_hyperbolic_range_eV": 0.0, "absorption_of_a_small_sphere_in_water_um2_per_um3": {"400 to 700 nm": 7.7, "700 to 1350 nm": 3.3}, "mean_interband_ε2_from_800_to_2500_nm": 30}, "structure": {"cell": {"a": 4.293, "b": 6.711, "c": 12.769}, "sites": [["Ta", "2a", 0, 0, 0], ["Ta", "4i", 0, 0, 0.3267], ["Ta", "4j", 0.5, 0, 0.1515], ["Ru", "4h", 0, 0.2229, 0.5], ["Ru", "8l", 0, 0.2662, 0.1672], ["Ge", "2d", 0.5, 0, 0.5]], "relaxed_in": "r²SCAN", "starting_structure": "a calculated one from the Alexandria database"}, "ground_state": {"method": "r²SCAN", "program": "dft", "energy_above_hull_meV_per_atom": 24, "magnetic_order": "none"}, "notes_on_the_results": {"notes": ["The free electrons' plasma energy is 3.30 eV (2.9 along a, 4.1 along b and 2.8 along c). The plasmon is given for light polarised along b, where the crystal conducts best. That polarisation's ε₁ first rises through zero at 0.83 eV, but with an ε₂ of 22 that is too damped to count as a plasmon. The lowest zero that is sharp, or has little loss, is the plasmon at 23.79 eV.", "Up to 8 eV, the mean ε₂ of the transitions between bands has a local peak of 33 at 1.3 eV. For light polarised along b, the ε₂ of the transitions between bands is already over 1 at 0.3 eV, the lowest energy that is looked at, so no onset is given. A clear window, in which it stays under 1 just above the plasmon, is looked for only where the plasmon lies under 5 eV.", "At 633 nm, depending on the polarisation, it reflects 56% along a, 51% along b and 59% along c, a contrast of 7 points by the unrounded values.", "The absorption of a small sphere of it in water has no strong, clear peak between 0.5 and 5 eV, but rises to 32 μm² per μm³ by 5 eV. The sphere's plasmon needs ε₁ near −3.5 and a small ε₂.", "From 3.39 eV to 4.36 eV, ε₁ is negative for one polarisation and positive for another, and that is the widest of several such stretches. But to count as hyperbolic it has to be larger in size than ε₂ in both, and no such range is 0.05 eV wide. Within that stretch it comes nearest at 3.72 eV, where ε is −3.2 + 21i along a, 2.8 + 23i along b and −2.4 + 21i along c."]}, "run_times": {"this_property": ["r²SCAN single point with independent-particle optics (12 atoms, 320 k-points, 160-point k-mesh for the optics, 201 bands, k·p interpolation between the k-points): 2.9 min on 4 vCPUs (AMD EPYC)."]}}